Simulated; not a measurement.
{"formula": "Nd2Co3Al9", "space_group": "Cmcm", "property": "plasma frequency and Fermi velocity", "method": {"name": "r²SCAN", "program": "Our DFT code and BoltzTraP2 26.3.1", "known_error": "In our tests on 28 metals, its plasma frequencies missed the measured ones by 13% in the median and were mostly too high, most of all in the magnets Fe and FeSn, at 1.7 and 2.6 times the measured."}, "notes": ["BoltzTraP2 interpolated the bands from 1456 irreducible k-points. The sums over the Fermi surface are at 300 K, without spin–orbit coupling. The plasma frequency is Drude's, unscreened. All electrons are taken to have one mean free path λ, which isn't calculated. Correlations that make electrons heavier are left out.", "The remaining notes are on the crystal's structure and ground state.", "Nd is calculated as trivalent, with its 4f electrons held in the core, so their moment and levels are left out. Its PAW file is pslibrary's, regenerated with an added f projector that was set by agreement with VASP.", "r²SCAN puts the magnetic metals Cr, Fe and Co too low in energy beside many of their compounds, so one that has been made can seem unstable, most of all where that element is among its competing phases."], "values": {"plasma_frequency_eV": 2.6, "rms_fermi_velocity_1e5_m_per_s": 3.1, "resistivity_times_mean_free_path_1e-16_ohm_m2": 24.0, "lowest_plasma_frequency_eV": 1.89, "highest_plasma_frequency_eV": 3.07, "resistivity_times_mean_free_path_along_best_axis_1e-16_ohm_m2": 17.6, "resistivity_times_mean_free_path_along_worst_axis_1e-16_ohm_m2": 44.8}, "structure": {"cell": {"a": 12.775, "b": 7.516, "c": 9.397}, "sites": [["Nd", "8g", 0.1601, 0.1681, 0.25], ["Co", "4a", 0, 0, 0], ["Co", "8e", 0.33, 0, 0], ["Al", "4c", 0, 0.871, 0.25], ["Al", "8f", 0, 0.3331, 0.033], ["Al", "8g", 0.1059, 0.556, 0.25], ["Al", "16h", 0.1679, 0.1674, 0.5699]], "relaxed_in": "r²SCAN", "starting_structure": "a calculated one from the Materials Project"}, "ground_state": {"method": "r²SCAN", "program": "our DFT code", "energy_above_hull_meV_per_atom": 24, "magnetic_order_without_4f_moments": "none"}, "notes_on_the_results": {"notes": ["The plasma frequency is 3.07 eV along a, 2.71 along b and 1.89 along c, with a root mean square of 2.60. On their own k-mesh, these sums have 0.44 states per eV and atom at the Fermi level.", "The resistivity times λ is 17.6 × 10⁻¹⁶ Ω m² along a, 21.7 along b and 44.8 along c, with a harmonic mean of 24.0."]}, "run_times": {"this_property": ["Our DFT code, r²SCAN single point with band energies, 10 runs (28 atoms, 96 k-points): from 15 s (bands at 37 k-points) to 1.8 min (bands at 570 k-points) on 16 vCPUs, summing to 9.0 min.", "BoltzTraP2, band interpolation and Boltzmann transport, 5 runs (28 atoms, 8 bands): from 3 s (37 irreducible k-points) to 15 s (1,456 irreducible k-points) on 4 vCPUs (AMD EPYC), summing to 30 s.", "Together these used 2.4 vCPU-hours."]}}